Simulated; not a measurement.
{"formula": "RbLaW2O8", "space_group": "C2/m", "property": "Bader charges", "method": {"name": "r²SCAN, with Bader's analysis of the density", "program": "our DFT code", "known_error": "In our tests on over 100 crystals, our DFT code's and VASP's mean charges of an element differed by 0.01 e in the median, and by about 0.3 e at most, in perchlorates, where our DFT code's match a calculation with all the electrons."}, "notes": ["Sites are numbered by element in the order of the structure's list, and are given only where an element's atoms differ by 0.05 e or more.", "A Bader charge is not an oxidation state: in a salt it's usually smaller, and in an alloy it also counts how the atoms share the space.", "Our own script averages the atoms' charges, and gives any maximum of the density on a bond between two like atoms of a non-metal or metalloid to those atoms.", "The values leave out spin–orbit coupling.", "The remaining notes are on the crystal's structure and ground state.", "In a wide-gap oxide of Ti, V, Nb, Ta, Mo or W, the gap in r²SCAN is typically 0 to 15% below the measured edge of absorption, by our tests."], "values": {"mean_charges_e": {"Rb": 0.88, "La": 2.31, "W": 3.07, "O": -1.17}, "charges_of_unlike_sites_e": {"O1": -1.2, "O2": -1.26, "O3": -1.1, "O4": -1.11, "O5": -1.23}, "mean_basin_volumes_Å3": {"Rb": 23.8, "La": 18.2, "W": 9.1, "O": 14.5}}, "structure": {"cell": {"a": 10.39, "b": 10.941, "c": 7.682, "beta": 126.03}, "sites": [["Rb", "4i", 0.1853, 0, 0.5322], ["La", "4g", 0, 0.1973, 0], ["W", "4h", 0, 0.3369, 0.5], ["W", "4i", 0.3024, 0, 0.0672], ["O", "4i", 0.0836, 0, 0.9084], ["O", "4i", 0.4859, 0, 0.6547], ["O", "8j", 0.0438, 0.2389, 0.3571], ["O", "8j", 0.1667, 0.3745, 0.0519], ["O", "8j", 0.2154, 0.3743, 0.7307]], "relaxed_in": "r²SCAN", "starting_structure": "a measured one from the Crystallography Open Database"}, "ground_state": {"method": "r²SCAN", "program": "our DFT code", "energy_above_hull_meV_per_atom": 0, "magnetic_order": "none"}, "run_times": {"this_property": ["Our DFT code, r²SCAN single point with Bader charges (24 atoms, 120 k-points): 19 s on 16 vCPUs (AMD EPYC)."]}}